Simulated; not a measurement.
{"fragment": "Ta(CO)3", "formula": "TaC3O3", "face": "ε-TaN(10-11)", "about": "Part of a network of reactions for the thermal atomic layer deposition of TaN on itself. The slab was cut from the crystal at rev-vdW-DF2's lattice (a = 5.210, c = 2.913 Å), and is 9.2 Å thick, with its lowest 58% of atoms held and N outermost. In rev-vdW-DF2 it had the lowest surface energy of 12 endings with the film's own formula, of 4 low-index faces that aren't polar, each in its smallest cell. In rev-vdW-DF2's tests of this slab with Cl, CO and an adatom, a finer k-mesh than the energies' moved an energy of adsorption by up to 0.02 eV (0.7%), a wider cell (where the site was the same) by 0.006 eV (0.3%), and more held layers by 0.03 eV (1.1%), where the percentages are of those energies' mean size. Vibrations are taken on a rigid slab, so by the reduced mass the stretch of a bond to one of its N, other than H's, can be a quarter or more too low. The film is taken to be this form of the crystal, though it may grow in another, or be amorphous.", "method": "Plane-wave PAW DFT. rev-vdW-DF2 made the structures and vibrations, from starts that learned potentials proposed, and r²SCAN+rVV10, optB88-vdW and RPBE are single points on those structures. optB88-vdW is close kin to rev-vdW-DF2, so their agreement shows little, and RPBE has no dispersion, so it binds large fragments too weakly. A star marks what is adsorbed. Each fragment is alone in its cell on a clean face, where a film that grows is crowded and rough. Energies are electronic, with no zero-point energy unless they say so. The slab is Ta48N48, with its lowest 56 atoms held, in a cell of 1.12 nm² by 25 Å, with a dipole correction. Its k-mesh is 2×2 shifted for structures and 3×3 shifted for energies, which are extrapolated from a Gaussian smearing of 0.2 eV. Each energy had a search for lower electronic states. rev-vdW-DF2's also tested for a magnet, and the other methods have spin only where it found one. Free molecules and solids were relaxed in rev-vdW-DF2 too, in cells and meshes of their own, and each method has one cutoff for them and the slab. Atoms count as bonded within 1.22 times the sum of their covalent radii plus 0.1 Å, and hollows of different stacking aren't told apart. Wavenumbers are with the slab held still, so by the reduced mass the stretch of a bond to one of its atoms is too low, by up to about half where that atom is much the lighter.", "search": "The learned potential PET-MAD relaxed 112 starts, which were made by docking it at random sites. It then tried 96 changes to the lowest. Another learned potential relaxed 144 more starts. DFT relaxed 4 of the proposed structures.", "known_errors": ["Against 9 binding energies of H, O and small molecules on Ru, Rh and Ir, derived from measurements, the mean absolute error was 0.33 eV (29% of the mean size) in rev-vdW-DF2, 0.49 (43%) in r²SCAN+rVV10, 0.33 (29%) in optB88-vdW and 0.29 (25%) in RPBE. In rev-vdW-DF2, all of them were too strong. RPBE's error is mostly that of NH₃ and two alkanes, which it binds too weakly or not at all. In rev-vdW-DF2, 7 differences between them of over 0.2 eV (0.61 on average) were 25% off, and 100% had the right sign. So rev-vdW-DF2 missed our pass mark (0.2 eV and 25%, with differences under 50% off and 85% right in sign). Trends between faces are barely tested. No measured case had a halogen, a precursor or a large ligand, or was on Mo or a compound.", "In all 26 whole reactions that were checked against tabulated enthalpies (of metal halides, carbonyls and RuO₄), all four methods put the way from the gaseous precursor to the film too far uphill, by a mean 1.6 to 1.9 eV a molecule (47% to 57% of the mean size). Their spread doesn't show this error, and how it's shared among the steps is unknown.", "A random 75 early fragments were searched again, about three times as hard and from another seed. In rev-vdW-DF2 that found a state over 0.1 eV lower (3% of a mean formation energy) in 6 of them, by at most 0.8 eV. The larger ones among them had had about 50 to 65 starts on PET-MAD, where later ones have 112."], "first_starts_that_became_something_else_on_PET-MAD": {"Ta(OCCO)(CO)*": 4, "TaC(CO)2* + O*": 3, "Ta(CO)2* + CO*": 2, "TaOC(CO)2*": 1}, "formation_energy_eV": {"reaction": "Ta(solid) + 3 CH4(g) + 3 H2O(g) → Ta(CO)3* + 9 H2(g)", "rev-vdW-DF2": 2.13, "r²SCAN+rVV10": 2.58, "optB88-vdW": 1.84, "RPBE": 3.88, "range": "2.04 eV, 78% of their mean size (0.74 eV without RPBE)", "signs": "agree"}, "in_rev-vdW-DF2": {"bonded": "Ta to 2 N and 4 Ta; C to 2 Ta (×2); O to 1 Ta; O to 2 Ta", "bonds_to_the_slab_Å": {"Ta1–N(s)": [2.04, 2.1], "Ta1–Ta(s)": [2.83, 2.96, 3.05, 3.44], "C2–Ta(s)": [2.29, 2.29], "O3–Ta(s)": [2.08], "C4–Ta(s)": [2.21, 2.56], "O5–Ta(s)": [2.15, 2.27]}, "own_bonds_Å": {"Ta1–C2": 2.24, "C2–O3": 1.3, "Ta1–C4": 2.05, "C4–O5": 1.34, "Ta1–C6": 2.13, "C6–O7": 1.15}, "bader_charge_e": -1.22, "bader_charges_e": {"Ta1": 1.86, "C2": -0.13, "O3": -1.1, "C4": -0.35, "O5": -1.15, "C6": 0.73, "O7": -1.08}, "work_function_eV": {"clean": 4.28, "with_it": 4.8}, "d_band_centre_of_the_bonded_atoms_when_clean_eV": 0.94, "largest_move_of_a_slab_atom_Å": 0.11, "wavenumbers_cm-1": "39 51 127 149 166 172 240 297 326 358 362 387 397 426 444 473 515 616 1141 1228 1972", "poses_and_their_eV_above_it_on_the_structures_mesh": [["Ta to 2 N and 4 Ta; C to 2 Ta (×2); O to 1 Ta; O to 2 Ta", 0.0], ["Ta to 2 N and 4 Ta; C to 2 Ta (×2); O to 2 Ta; O to 3 Ta", 0.45]], "structure_Å": "Ta1 0.00 0.00 1.01; C2 -1.85 1.25 0.81; O3 -2.74 1.99 1.40; C4 1.70 -1.15 0.95; O5 2.99 -1.42 0.71; C6 0.10 1.33 2.66; O7 0.04 2.08 3.54; Ta(s) -1.67 0.28 -1.25; Ta(s) 0.33 2.88 -0.83; Ta(s) 0.37 -2.39 -0.85; N(s) 0.39 0.84 -0.88; Ta(s) 2.52 0.29 -0.51; N(s) -1.17 -1.41 0.09; Ta(s) -2.81 2.88 -0.48; Ta(s) 3.76 -2.38 -1.20"}, "run_times": ["a search for a fragment's poses with the learned potential PET-MAD (103 atoms): 893 s on 16 vCPUs (Intel Xeon).", "relaxations with a learned potential, and not DFT (103 atoms): 31 s on one shared H100.", "rev-vdW-DF2 relaxation of a slab, 5 runs (96 to 103 atoms): 72 to 913 s each on 16 vCPUs (AMD EPYC, Intel Xeon).", "rev-vdW-DF2 single point on a slab, with a search for lower electronic states, 3 runs (96 to 103 atoms): 51 to 1,028 s each on 16 vCPUs (AMD EPYC, Intel Xeon).", "r²SCAN+rVV10 single point on a slab, with a search for lower electronic states, 2 runs (96 to 103 atoms): 514 to 614 s each on 16 vCPUs (Intel Xeon).", "optB88-vdW single point on a slab, with a search for lower electronic states, 2 runs (96 to 103 atoms): 78 to 187 s each on 16 vCPUs (AMD EPYC, Intel Xeon).", "RPBE single point on a slab, with a search for lower electronic states, 2 runs (96 to 103 atoms): 94 to 153 s each on 16 vCPUs (AMD EPYC, Intel Xeon).", "rev-vdW-DF2 force constants of an adsorbate by finite differences in the DFT code, 2 runs (103 atoms): 580 to 954 s each on 16 vCPUs (Intel Xeon)."]}